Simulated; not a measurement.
{"material": "amorphous C₆₄Si₃₆ at 2.861 g/cm³", "nominal_atomic_percent": {"C": 64.0, "Si": 36.0}, "how_its_cells_were_made": "Learned potentials (NEPs) cooled 6 melts of about 100 atoms (starting temperature 3700 to 4300 K) at 8.7 to 38 K/ps, at the stated density. Of several coolings of each, the amorphous one of lowest energy was annealed by the learned potential PET-MAD. The amorphous ones were 3 from NEP89 and 2 from the NEP fitted to PBEsol. VASP, in r²SCAN+rVV10 without spin, then relaxed each glass's atoms at 0 K. Springs hindered gas molecules from forming while it was hot. The density is an input. So fast a quench leaves far more dangling bonds than a real film has, and the composition may really crystallise or unmix.", "remarks": ["Some of these results are doubtful; see the notes after them."], "cell": "Number 3 of 5. One cell's values scatter about the glass's.", "atoms_in_the_cell": {"C": 64, "Si": 36}, "structure": {"method": "A learned potential's quench, last relaxed in r²SCAN+rVV10 by our DFT code.", "cubic_cell_side_angstrom": 10.109, "positions_angstrom": {"C": [[1.25, 3.35, 6.28], [5.11, 9.62, 1.5], [4.43, 9.49, 0.11], [2.16, 1.39, 0.52], [10.08, 7.82, 8.39], [7.62, 10.08, 0.82], [1.56, 3.92, 0.4], [3.88, 8.22, 9.97], [6.99, 5.93, 6.19], [7.78, 6.19, 1.01], [9.48, 3.0, 0.95], [6.28, 2.17, 1.53], [1.49, 1.08, 4.04], [2.2, 1.28, 2.78], [7.7, 9.11, 5.89], [9.15, 3.88, 7.41], [5.89, 3.41, 1.0], [7.82, 2.16, 6.14], [7.71, 3.22, 7.3], [7.48, 1.51, 1.04], [3.43, 6.65, 5.3], [5.2, 8.24, 7.15], [9.84, 3.8, 8.76], [7.84, 5.53, 3.41], [2.24, 4.6, 3.78], [8.62, 2.31, 3.23], [0.68, 9.13, 8.47], [4.92, 4.88, 3.62], [8.69, 8.56, 3.44], [4.69, 6.07, 0.65], [0.39, 6.55, 2.41], [9.28, 2.09, 5.86], [0.57, 3.7, 1.36], [9.12, 3.15, 9.69], [2.52, 6.59, 7.61], [9.97, 3.04, 6.51], [0.92, 9.56, 1.14], [5.28, 6.06, 9.4], [3.89, 7.18, 0.91], [3.87, 2.38, 5.42], [3.67, 9.39, 4.49], [1.74, 0.65, 1.6], [10.09, 6.19, 5.47], [1.04, 9.76, 9.67], [2.71, 6.02, 6.26], [5.93, 4.84, 8.96], [1.76, 0.78, 7.07], [5.76, 7.7, 4.06], [6.06, 0.62, 4.04], [1.16, 4.07, 9.09], [6.48, 9.12, 1.04], [7.25, 5.61, 2.09], [7.99, 9.83, 9.42], [3.46, 2.14, 2.58], [2.0, 1.48, 8.23], [7.83, 0.72, 8.57], [1.08, 9.69, 7.19], [8.62, 2.24, 1.74], [0.28, 6.85, 9.49], [4.71, 0.4, 9.22], [0.84, 8.91, 5.94], [3.28, 7.36, 2.25], [1.69, 0.88, 9.45], [6.17, 3.64, 9.71]], "Si": [[6.98, 7.7, 6.88], [1.54, 8.05, 2.36], [9.12, 9.12, 1.65], [8.24, 8.13, 8.7], [9.45, 6.92, 0.92], [0.71, 4.72, 2.82], [3.41, 5.99, 3.58], [9.74, 1.28, 4.28], [2.27, 3.29, 7.86], [6.99, 9.06, 4.17], [5.11, 0.0, 7.46], [6.33, 5.93, 4.39], [0.74, 7.3, 6.75], [4.65, 2.21, 9.16], [8.87, 4.07, 3.96], [4.52, 8.04, 5.45], [4.49, 8.57, 2.97], [5.51, 4.94, 1.89], [8.71, 5.11, 6.06], [9.3, 9.31, 5.06], [4.42, 3.23, 7.01], [1.46, 4.96, 5.4], [7.05, 2.18, 4.28], [9.25, 6.79, 3.74], [3.16, 2.86, 0.78], [3.72, 3.46, 3.9], [4.15, 7.33, 8.37], [4.61, 0.68, 5.27], [7.31, 0.52, 6.86], [6.34, 4.5, 7.2], [2.1, 1.86, 5.59], [5.12, 1.13, 2.46], [1.66, 5.86, 9.11], [6.72, 7.32, 0.07], [1.86, 9.31, 4.39], [7.55, 2.45, 9.13]]}}, "density": {"method": "It's an input.", "g_per_cm3": 2.86}, "pressure": {"method": "The static pressure at that density, in r²SCAN+rVV10 by our DFT code.", "known_error": "It was within 1.5 GPa of VASP's in 19 films. It depends on the quench, and isn't a prediction of a deposited film's stress.", "gpa": 6.9}, "thermal_conductivity": {"method": "Calculated by the harmonic theory of Allen and Feldman, in r²SCAN+rVV10 without spin, by our plane-wave PAW DFT code. That relaxed the cell's atoms again at its volume, to 0.003 eV/Å, and found its force constants by perturbation theory, at 500 eV and the k-point (¼, ¼, ¼). They were interpolated to 4×4×4 wavevectors. The long-ranged forces of the Born charges are left out in this cell, where the filled and empty levels at that k-point, which may be a defect's, lie within 0.5 eV, and the levels there are smeared by 0.05 eV. A mode's diffusivity sums its couplings to the others by the heat flux, and we gave that sum's delta function a Gaussian's standard deviation of 2 meV, which is four spacings of the lower half of the modes. The modes have Bose–Einstein statistics, and the structure is frozen at every temperature. Anharmonicity, the long free paths of sound waves, any electrons' heat and a film's interfaces are left out.", "known_error": "It failed its check, and can read far too low. For 17 films of silicon nitride, silicon and carbon at room temperature, it gave a median 0.7 of the measured value, and 0.4 to 1.0 for eight in ten. It told them apart no better than one constant does. Hydrogenated silicon came out at a third of the measured value, and a bulk diamond-like carbon at under a tenth. Three carbon films read 0.8 to 1.5 at room temperature, and 0.4 to 0.9 at 100 K.", "cautions": ["Some of these results are doubtful; see the notes after them."], "at_300_k_w_per_m_k": 1.27, "along_x_y_and_z_at_300_k_w_per_m_k": [1.09, 1.18, 1.53], "by_temperature_w_per_m_k": {"100 K": 0.484, "150 K": 0.785, "200 K": 1.0, "250 K": 1.16, "300 K": 1.27, "400 K": 1.4, "500 K": 1.48, "600 K": 1.52}, "notes_on_the_results": {"cautions": ["In this cell, halving or doubling the Gaussian changes the value at 100 K by 20%."]}}, "notes_on_the_results": {"remarks": ["1 of the 6 melts ended with crystallites or stacked layers, and is left out."]}, "run_times": ["r²SCAN+rVV10 relaxation, perturbation theory and Allen–Feldman sums in our DFT code (100 atoms): 400 s on 16 vCPUs (AMD EPYC)."]}